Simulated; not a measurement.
{"formula": "Cr4GeTe8", "space_group": "F-43m", "property": "lattice thermal conductivity", "of": {"temperature_K": 300}, "method": {"name": "the phonons' Boltzmann equation with three-phonon, four-phonon and isotope scattering but none by electrons or spins, and wave-like tunnelling between branches, on forces from r²SCAN+rVV10", "program": "The DFT code, phono3py 4.13 and FourPhonon 1.3, with our own scripts for the force constants", "known_error": "In our test on six metals, against the lattice's part in published calculations that have the electrons' scattering, three came within 15% and three were about 2 to 4 times too high, and four carbides and nitrides that we checked for their high values were 4 to 9 times too high."}, "notes": ["The crystal is taken as perfectly ordered, and any mixing of its elements on one kind of site, as in a solid solution, would usually lower the conductivity, and greatly if their masses differ widely.", "The conductivity is a mean over directions, for the perfect lattice as it is at 0 K, whether or not that survives to this temperature.", "The force constants were fitted to the forces in 60 randomly displaced supercells, without the long-range forces of Born charges, which need a gap.", "The forces are those of the ferromagnetic state that was calculated, at 0 K. Heat that the spins carry is left out, and so is their scattering of phonons. That scattering would lower the lattice's part, above all where the spins are disordered.", "The strongest bonds set the cubic forces' share, which says little of a loosely held atom.", "The carriers' medians are weighted by the heat that each mode carries, and that of the free path needn't be the product of the other two. These medians follow whichever modes still carry the heat, so more scattering can raise them.", "Branches are counted from the lowest at each wavevector.", "The phonons' mesh has 729 wavevectors, and a listed mode's share of the heat is that of all its equivalent wavevectors together. The modes nearest Γ also stand for the longer waves that the mesh misses, so their shares, and those of the lowest frequencies, depend on the mesh.", "Tunnelling between branches is in the conductivity, and is left out of the shares of the heat and of the medians.", "An element's sites are numbered in the order in which the structure lists them.", "The heat capacity and the diffusivity too are the vibrations' alone.", "The supercells' electrons are smeared by 0.2 eV, which weakens any anomaly that comes from the Fermi surface.", "Wavevectors q are in the reciprocal axes of the conventional cell.", "The values leave out spin–orbit coupling.", "The remaining notes are on the crystal's structure and ground state.", "r²SCAN+rVV10 can give a metal moments that are too large, or that the real one lacks, and can choose the wrong order."], "caution": "Some of these results are doubtful; see the notes after them.", "values": {"conductivity_W_per_m_K": 4.6, "isotopically_pure_conductivity_W_per_m_K": 4.7, "conductivity_in_100_nm_grains_W_per_m_K": 2.5, "frequency_below_which_heat_is_carried_in_100_nm_grains_cm-1": {"50%": 39, "90%": 80}, "percent_of_heat_by_the_lowest_three_branches_in_100_nm_grains": 71, "lattice_thermal_diffusivity_mm2_per_s": 3.2, "isochoric_heat_capacity_MJ_per_m3_K": 1.43, "heat_carriers": {"median_free_path_nm": 73, "median_speed_km_per_s": 1.6, "median_lifetime_ps": 44, "percent_of_heat_capacity_that_carries_half_the_heat": 1.3}, "frequency_below_which_heat_is_carried_cm-1": {"50%": 31, "90%": 66}, "percent_of_heat_by_frequency_cm-1": {"0 to 10": 9, "10 to 20": 20, "20 to 30": 19, "30 to 40": 22, "40 to 50": 12, "50 to 60": 6, "60 to 70": 5, "70 to 80": 3, "80 to 90": 3, "over 90": 3}, "percent_of_heat_by_branch": {"1": 25, "2": 31, "3": 27, "4": 2, "5": 3, "6": 2, "7 to 39": 10}, "modes_that_carry_the_most_heat": [{"branch": 3, "at": "q = (1/9, 1/9, 1/9)", "equivalent_wavevectors": 8, "frequency_cm-1": 19, "speed_km_per_s": 3.2, "lifetime_ps": 120, "percent_of_heat": 6.5}, {"branch": 1, "at": "q = (1/9, 1/9, 1/9)", "equivalent_wavevectors": 8, "frequency_cm-1": 9, "speed_km_per_s": 1.6, "lifetime_ps": 340, "percent_of_heat": 4.3}, {"branch": 2, "at": "q = (1/9, 1/9, 1/9)", "equivalent_wavevectors": 8, "frequency_cm-1": 9, "speed_km_per_s": 1.6, "lifetime_ps": 340, "percent_of_heat": 4.3}, {"branch": 3, "at": "q = (1/3, 1/9, 1/9)", "equivalent_wavevectors": 24, "frequency_cm-1": 33, "speed_km_per_s": 2.8, "lifetime_ps": 46, "percent_of_heat": 4.0}, {"branch": 3, "at": "q = (2/9, 0, 0)", "equivalent_wavevectors": 6, "frequency_cm-1": 20, "speed_km_per_s": 3.0, "lifetime_ps": 97, "percent_of_heat": 3.0}, {"branch": 3, "at": "q = (2/9, 2/9, 0)", "equivalent_wavevectors": 12, "frequency_cm-1": 29, "speed_km_per_s": 2.9, "lifetime_ps": 59, "percent_of_heat": 2.9}, {"branch": 2, "at": "q = (2/9, 0, 0)", "equivalent_wavevectors": 6, "frequency_cm-1": 12, "speed_km_per_s": 1.8, "lifetime_ps": 240, "percent_of_heat": 2.5}, {"branch": 1, "at": "q = (2/9, 0, 0)", "equivalent_wavevectors": 6, "frequency_cm-1": 12, "speed_km_per_s": 1.8, "lifetime_ps": 240, "percent_of_heat": 2.5}], "heat_capacity_weighted_anharmonic_linewidth_percent_of_frequency": 0.86, "cubic_forces_at_classical_thermal_displacements_percent_of_harmonic": 20, "four_phonon_percent_of_heat_carrying_phonons_scattering": 5, "tunnelling_percent_of_conductivity": 2}, "structure": {"cell": {"a": 11.289}, "sites": [["Cr", "16e", 0.3823, 0.3823, 0.3823], ["Ge", "4a", 0, 0, 0], ["Te", "16e", 0.1371, 0.1371, 0.1371], ["Te", "16e", 0.6199, 0.6199, 0.6199]], "relaxed_in": "r²SCAN+rVV10", "starting_structure": "a calculated one, made by putting other elements into a structure from the Materials Project or the Crystallography Open Database and relaxing it with the learned potential PET-OMat"}, "ground_state": {"method": "r²SCAN+rVV10", "program": "dft", "energy_above_hull_meV_per_atom": 39, "magnetic_order": "ferromagnetic"}, "notes_on_the_results": {"notes": ["Its phonons live so long that scattering by electrons, which is left out, may well dominate. So the conductivity may be several times too high, and fall too fast with temperature.", "In r²SCAN+rVV10 the crystal has no gap, or one of under 0.1 eV. Heat that electrons carry, which is most of a good metal's, is left out, and so is their scattering of phonons. In our test, InAs, InSb and black phosphorus, whose calculated gaps are under 0.1 eV, came within 13% of their measured conductivities. Cu, TiC and θ-TaN came within 15% of the lattice's part in published calculations that have that scattering, but W was 4 times as high. Al was about 2 to 3.5 times as high as published even without it. TiN, HfN, TaC and NbC, which were checked for their high values, were 4 to 9 times as high as published lattice parts.", "The conductivity would be 5% higher without four-phonon scattering, and 1% lower in the relaxation-time approximation.", "Our own correction for the longest sound waves, which phono3py's mesh samples poorly, gives 11% of the conductivity.", "The grains' walls are taken to scatter every phonon. The conductivity in grains includes 0.08 W/(m K) of tunnelling, which was calculated again with the walls' scattering added to the modes' widths.", "By the fitted force constants, the lowest optical mode at Γ is 63 cm⁻¹, with 76% of its kinetic energy on Te (51% on Te1 and 25% on Te2), 14% on Ge and 10% on Cr; and the lowest mode of the waves that double the cell, at L, is 33 cm⁻¹, moving the atoms mostly across the wavevector, with 80% of its kinetic energy on Te (41% on Te2 and 39% on Te1) and 16% on Cr. Under 40 cm⁻¹ the fit can be off by tens of cm⁻¹, and can hide a weak instability. A mode can be low because its atoms are heavy, so these shares needn't show which atom is held most loosely.", "A separate calculation of its harmonic spectrum, by frozen waves, found no imaginary mode at its own wavevectors.", "The remaining notes are on the crystal's structure and ground state.", "The crystal's relaxation began in space group Imm2 with 13 atoms in the primitive cell, and ended within 0.03 Å of the higher symmetry of space group F-43m.", "Spin–orbit coupling takes the ground state's density of states at the Fermi level from 0.27 to 0.20 per eV per atom."]}, "run_times": {"this_property": ["Drawing of randomly displaced supercells: 1 s on 4 vCPUs (AMD EPYC).", "r²SCAN+rVV10 single point, 64 runs (spin-polarised): from 29 s (39 atoms, 18 k-points) to 3.1 min (39 atoms, 45 k-points) on 16 vCPUs, summing to 80 min.", "phono3py and FourPhonon, phonon Boltzmann transport with three-phonon scattering and randomly sampled four-phonon processes, after a fit of force constants to given forces (13 atoms, 729 three-phonon q-points): 86 s on 16 vCPUs (AMD EPYC).", "Together these used 22 vCPU-hours."]}}